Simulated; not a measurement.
{"formula": "YPdSi", "space_group": "Imm2", "property": "plasma frequency and Fermi velocity", "method": {"name": "r²SCAN", "program": "The DFT code and BoltzTraP2 26.3.1", "known_error": "In our tests on 28 metals, its plasma frequencies missed the measured ones by 13% in the median and were mostly too high, most of all in the magnets Fe and FeSn, at 1.7 and 2.6 times the measured."}, "notes": ["BoltzTraP2 interpolated the bands from 1855 irreducible k-points. The sums over the Fermi surface are at 300 K, without spin–orbit coupling. The plasma frequency is Drude's, unscreened. All electrons are taken to have one mean free path λ, which isn't calculated. Correlations that make electrons heavier are left out."], "values": {"plasma_frequency_eV": 3.08, "rms_fermi_velocity_1e5_m_per_s": 4.51, "resistivity_times_mean_free_path_1e-16_ohm_m2": 25.8, "lowest_plasma_frequency_eV": 2.04, "highest_plasma_frequency_eV": 4.18, "resistivity_times_mean_free_path_along_best_axis_1e-16_ohm_m2": 13.1, "resistivity_times_mean_free_path_along_worst_axis_1e-16_ohm_m2": 55.5}, "structure": {"cell": {"a": 4.308, "b": 21.02, "c": 7.458}, "sites": [["Y", "2a", 0, 0, 0], ["Y", "2b", 0, 0.5, 0.0913], ["Y", "4d", 0, 0.1676, 0.0833], ["Y", "4d", 0, 0.3338, 0.9995], ["Pd", "4d", 0, 0.1048, 0.7105], ["Pd", "4d", 0, 0.2681, 0.3711], ["Pd", "4d", 0, 0.4285, 0.7148], ["Si", "4d", 0, 0.0615, 0.3829], ["Si", "4d", 0, 0.2336, 0.7005], ["Si", "4d", 0, 0.4036, 0.383]], "relaxed_in": "r²SCAN", "starting_structure": "a calculated one from the Alexandria database"}, "ground_state": {"method": "r²SCAN", "program": "dft", "energy_above_hull_meV_per_atom": 6, "magnetic_order": "none"}, "notes_on_the_results": {"notes": ["The plasma frequency is 4.18 eV along a, 2.63 along c and 2.04 along b, with a root mean square of 3.08. On their own k-mesh, these sums have 0.34 states per eV and atom at the Fermi level.", "The resistivity times λ is 13.1 × 10⁻¹⁶ Ω m² along a, 46.0 along c and 55.5 along b, with a harmonic mean of 25.8.", "The remaining notes are on the crystal's structure and ground state.", "The crystal lies 6 meV per atom above another structure of this formula, one from the Materials Project in space group Pmmn."]}, "run_times": {"this_property": ["r²SCAN single point with band energies, 11 runs (18 atoms, 200 k-points): from 10 s (bands at 48 k-points) to 2.2 min (bands at 744 k-points) on 16 vCPUs, summing to 16 min.", "BoltzTraP2, band interpolation and Boltzmann transport, 5 runs (18 atoms, 9 bands): from 3 s (48 irreducible k-points) to 22 s (1,855 irreducible k-points) on 4 vCPUs (AMD EPYC), summing to 36 s.", "Together these used 4.4 vCPU-hours."]}}